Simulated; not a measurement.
{"property": "formation energy and charge levels of a defect in a 2D semiconductor or insulator", "host": "monolayer PtSe₂ (1T)", "formula": "PtSe2", "defect": "Ni on a site of Pt beside an adatom of H", "symbol": "Ni_Pt–H_ad", "series": ["Atoms on a site of Pt, beside an adatom of H, in monolayer PtSe₂, with what is put in changing", "Monolayers with Ni on the site of a cation beside H as an adatom, with the host changing"], "method": "Plane-wave PAW DFT in our DFT code, on a free-standing monolayer that repeats only in its plane, with no symmetry and no vibrations. r²SCAN+rVV10 made 110 rough relaxations in a cell of 36 sites at one k-point, from different sites, remade bonds, random moves and net spins, and from the lowest neutral shapes among 120 relaxations in a learned potential. The search had no starts from the learned potential PET-MAD. In 3,051 other cases its starts gave a neutral form over 0.1 eV (4% of a typical gap) below the other first starts' in 1.0%, and such a form of another defect in 2.4%. That test covered only neutral states. r²SCAN+rVV10 relaxed the lowest few at each charge in the main cell of 75 sites at Γ, and HSE06, which has no dispersion here, relaxed the lowest few of those, and each charge's shape at the next. r²SCAN+rVV10 also tried HSE06's lowest. rev-vdW-DF2 relaxed only r²SCAN+rVV10's lowest, or failing that HSE06's. Each of these three functionals has its own lattice, which is held. Forces were brought under 0.025 eV/Å. The charges from −2 to +2 were tried. The screened hybrid is a single point on HSE06's structure. It is r²SCAN with a share of exact exchange that follows the sheet's calculated screening, from 6% at short range to 100% at long range. Spin–orbit coupling is only in the values that name it, which are single points with any moment along the normal. Each listed charge's lowest state in the main cell was tested by our DFT code's search for lower electronic states. A charged cell is corrected to a lone defect by our own form of the dielectric-slab correction (after Komsa and others, Phys. Rev. X 4, 031044), with r²SCAN+rVV10's static polarisabilities and the far atoms' potentials.", "lab_check_and_known_error": "This kind missed its lab check for levels, sites and ionisation energies, and passed it for the type of doping. The levels were measured by tunnelling in Mo and W dichalcogenides on substrates, while these sheets are free, and are themselves uncertain by 0.1 to 0.35 eV. With spin–orbit shifts added, HSE06's one-electron levels missed 21 measured depths by 0.30 eV on average (14% of the gap, against a mark of 10%), mostly by being shallower, and ordered 87% of clearly different pairs rightly. Its charge transition levels missed 12 by 0.29 eV (15%), the screened hybrid's by 0.27 (14%), and both ordered only 55% rightly. HSE06 had the measured type of doping in 24 of 26 cases, and the site, shape or spin in 10 of 14, some of them measured on thicker crystals, and two hosts' ionisation energies missed by 3% on average. Before doubtful measurements were set aside those were 25 of 29, 10 of 15 and, for three hosts, 6%. No formation energy was checked against a measurement. In r²SCAN+rVV10, and mostly in Mo and W dichalcogenides, a cell about twice as large moved formation energies and levels by 0.02 eV on average (under 1% of the mean energy or gap), though a shallow carrier's can move by 0.2. In that functional VASP repeated 49 formation energies to 0.02 eV on average (0.7% of their mean size), and 99 levels to under 0.01 eV (0.3% of the gap). In 59 cases from across this kind, a search with three times the starts found an HSE06 state that was over 0.1 eV lower (4% of a typical gap) at 10 of 195 charges, by up to 0.85 eV, though at none in a Mo or W dichalcogenide.", "definitions": "A defect counts as named while its guests stay near their sites and no other atom leaves its own by most of a bond. Other defects of the same atoms, such as swaps, weren't searched in full. Charge transition levels are thermodynamic, between the lowest shapes and spins found at each charge, and include the weakly screened energy of charging a sheet in vacuum. Of the band gaps, only the screened hybrid's and G₀W₀'s have that energy too, so a level just beyond another method's edge (a negative depth) can be inside a free sheet's gap. The screened hybrid's depths can be a few tenths of an eV too large, as its gap is mostly wider than G₀W₀'s and lacks spin–orbit coupling. A substrate or a dielectric would narrow the gap, and make donors and acceptors shallower. A carrier spreads over the cell if its mean weight on the outer half of the atoms is over 60% of that on all. A charge that is only such a carrier isn't counted, and a method that doesn't hold a charge has no value for its levels. A defect that is positive at mid-gap acts as a donor, and one that is negative as an acceptor, while a neutral one may still be a deep trap. There two charges are given where a level lies within 0.1 eV, and a neutral defect's spread carrier counts as given up. The screening length is 2π times the in-plane polarisability. One-electron levels are Kohn–Sham eigenvalues above that method's valence band, aligned by the far atoms with no charge correction. They're among the ten bands on either side of the last filled one, less those that spread over the cell. Without spin or spin–orbit coupling each holds two electrons. HSE06's solid reservoirs have r²SCAN+rVV10's cells, which are scaled to its own minimum unless they hold layers, chains or molecules. In a limit that is rich in one of the host's elements, the monolayer sets the other's, and no further compound is considered. A method in which the monolayer is unstable against its elements has no such limits. Heights count from the bent sheet, and nearest atoms are in Å from the defect's middle, with z along the normal. Moments are Hirshfeld's. A small v is a vacancy.", "notes": ["HSE06 suits metals poorly, so its formation energies that rest on metallic Pt are less sure, though the levels don't rest on that. In HSE06, r²SCAN+rVV10 and rev-vdW-DF2 that metal has a cohesion of about 4.9, 6.1 and 5.9 eV an atom.", "The functionals differ over magnetic metals, and HSE06 suits them least, so formation energies from metallic Ni are less sure, though the levels don't rest on that. In HSE06, r²SCAN+rVV10 and rev-vdW-DF2 that metal has 0.9, 0.7 and 0.6 μB, and a cohesion of 3.4, 4.8 and 4.9 eV an atom.", "Ni_Pt–H_ad(+1) has opposed moments in HSE06, which favours them, so it may be a broken-symmetry stand-in for the true spin state. Its largest moment is 0.9 μB there, and 0.0 in r²SCAN+rVV10.", "At the charge +2, r²SCAN+rVV10 didn't hold a further hole at the defect.", "At the charge -2, HSE06 didn't hold a further electron at the defect."], "host_values": {"lattice_constants_Å": {"HSE06": [3.692], "r²SCAN+rVV10": [3.684], "rev-vdW-DF2": [3.719]}, "bonds_in_HSE06_Å": {"Pt–Se": [2.5]}, "band_gap_eV": {"HSE06": 1.98, "screened hybrid": 2.47, "r²SCAN+rVV10": 1.57, "rev-vdW-DF2": 1.3, "r²SCAN+rVV10 with spin–orbit coupling": 1.4, "G₀W₀ from r²SCAN, on HSE06's structure": 2.35}, "valence_band_from_the_vacuum_eV": {"HSE06": -6.13, "screened hybrid": -6.44, "r²SCAN+rVV10": -5.95, "rev-vdW-DF2": -5.86, "r²SCAN+rVV10 with spin–orbit coupling": -5.75}, "static_screening_length_in_r²SCAN+rVV10_Å": 45.9, "formation_energy_eV_per_formula_unit": {"HSE06": -1.55, "r²SCAN+rVV10": -1.06, "rev-vdW-DF2": -0.88}}, "formation_energy_when_neutral_eV": {"from fcc Ni, H₂ gas and fcc Pt": {"HSE06": 0.88, "r²SCAN+rVV10": 0.82, "rev-vdW-DF2": 0.93}, "on the two limits": "They are lower bounds, since a guest's own compounds with the host's elements may form first, which can raise them by several eV.", "Pt-rich, with Ni from fcc Ni and H from H₂ gas": {"HSE06": 0.88, "r²SCAN+rVV10": 0.82, "rev-vdW-DF2": 0.93}, "Se-rich, with Ni from fcc Ni and H from H₂ gas": {"HSE06": -0.67, "r²SCAN+rVV10": -0.25, "rev-vdW-DF2": 0.06}}, "energy_to_part_it_into_its_two_neutral_defects_eV": {"HSE06": 0.96, "r²SCAN+rVV10": 0.64, "rev-vdW-DF2": 0.49}, "charge_with_the_Fermi_level_at_mid_gap": {"HSE06": "0", "screened hybrid": "0", "r²SCAN+rVV10": "0", "rev-vdW-DF2": "0"}, "charges_stable_within_the_gap": {"HSE06": [0, -1], "screened hybrid": [1, 0, -1]}, "charge_transition_levels": [{"transition": "(+1/0)", "from_the_vacuum_eV": {"HSE06": -6.2, "screened hybrid": -6.18, "r²SCAN+rVV10": -6.03, "rev-vdW-DF2": -5.88, "r²SCAN+rVV10 with spin–orbit coupling": -5.99}, "above_the_valence_band_eV": {"HSE06": -0.07, "screened hybrid": 0.26, "r²SCAN+rVV10": -0.08, "rev-vdW-DF2": -0.02, "r²SCAN+rVV10 with spin–orbit coupling": -0.24}, "below_the_conduction_band_eV": {"HSE06": 2.05, "screened hybrid": 2.21, "r²SCAN+rVV10": 1.65, "rev-vdW-DF2": 1.32, "r²SCAN+rVV10 with spin–orbit coupling": 1.64}}, {"transition": "(0/-1)", "from_the_vacuum_eV": {"HSE06": -4.76, "screened hybrid": -4.57, "r²SCAN+rVV10": -4.42, "rev-vdW-DF2": -4.29, "r²SCAN+rVV10 with spin–orbit coupling": -4.43}, "above_the_valence_band_eV": {"HSE06": 1.37, "screened hybrid": 1.88, "r²SCAN+rVV10": 1.53, "rev-vdW-DF2": 1.57, "r²SCAN+rVV10 with spin–orbit coupling": 1.33}, "below_the_conduction_band_eV": {"HSE06": 0.61, "screened hybrid": 0.6, "r²SCAN+rVV10": 0.04, "rev-vdW-DF2": -0.27, "r²SCAN+rVV10 with spin–orbit coupling": 0.07}}], "agreement_of_the_methods": "HSE06, r²SCAN+rVV10 and rev-vdW-DF2 agree on the sign of the formation energy from the elements, and span 0.11 eV, or 12% of the largest. HSE06, screened hybrid, r²SCAN+rVV10 and rev-vdW-DF2 agree on its charge at mid-gap. From the vacuum, the 4 functionals' (+1/0) levels span 0.32 eV, or 16% of HSE06's gap. From the vacuum, the 4 functionals' (0/-1) levels span 0.47 eV, or 24% of HSE06's gap.", "states": [{"charge": 1, "method": "HSE06", "net_spin_μB": 0, "structure": "One Ni lies 0.12 Å along the normal and 0.08 Å sideways from a site of Pt, with 5 Se at 2.38 (×4) and 2.40 Å. From it, that site's other neighbours are 1 Se at 2.96 Å. One H lies 1.29 Å beyond the sheet's outer plane of atoms, leaning from its nearest atom, with 1 Se at 1.48 Å. The Ni and the H are 4.41 Å apart.", "largest_moments_μB": ["Ni 0.90", "Se -0.27", "Se -0.20", "Se -0.20", "Se -0.06", "Se -0.06"], "Bader_charges_e": ["Ni +0.55", "H -0.04"], "one_electron_levels_in_the_gap_eV": {"HSE06": ["0.54: up, empty, 83% on Se, 9% on Ni, 8% on Pt", "1.36: up, empty, 71% on Se, 18% on Ni, 10% on Pt", "1.71: down, empty, 44% on Ni, 38% on Se, 15% on Pt"], "r²SCAN+rVV10 with spin–orbit coupling": ["0.24 (×2): empty", "1.16 (×2): empty"]}, "charge_correction_eV": 0.77, "nearest_atoms": ["Ni 1.49 -0.86 0.07", "H -1.49 0.86 -2.69", "Se -0.62 0.36 -1.60", "Se 3.21 0.17 -1.20", "Se 1.46 -2.87 -1.20", "Se 1.34 1.25 1.18", "Se -0.41 -1.79 1.18", "Se 3.28 -1.90 1.29", "Se -2.31 3.50 -1.39", "Se -4.18 0.25 -1.39", "Pt -0.47 2.39 -0.15", "Pt -2.30 -0.79 -0.15", "Pt 3.30 -4.03 0.04", "Pt 5.13 -0.84 0.04", "Pt 3.25 2.36 -0.02", "Pt -0.42 -3.99 -0.02"], "next_states_found": [{"higher_by_eV": {"HSE06": 0.08}, "net_spin_μB": 0, "structure": "One Ni lies 0.06 Å sideways from a site of Pt, with 6 Se at 2.34, 2.38 (×2), 2.42 and 2.44 (×2) Å. One H lies 1.38 Å beyond the sheet's outer plane of atoms, in line with a site of Se along the normal, with 1 Se at 1.48 Å. The Ni and the H are 3.48 Å apart."}, {"higher_by_eV": {"HSE06": 0.15}, "net_spin_μB": 2, "structure": "One Ni lies 0.14 Å along the normal and 0.20 Å sideways from a site of Pt, with 5 Se at 2.37 (×2), 2.39 (×2) and 2.46 Å. From it, that site's other neighbours are 1 Se at 3.11 Å. One H lies 1.26 Å beyond the sheet's outer plane of atoms, leaning from its nearest atom, with 1 Se at 1.48 Å. The sheet bends by 0.2 Å across the cell. The Ni and the H are 4.58 Å apart."}]}, {"charge": 0, "method": "HSE06", "net_spin_μB": 1, "structure": "One Ni lies 0.13 Å along the normal and 0.17 Å sideways from a site of Pt, with 5 Se at 2.40 (×4) and 2.48 Å. From it, that site's other neighbours are 1 Se at 3.05 Å. One H lies 1.23 Å beyond the sheet's outer plane of atoms, leaning from its nearest atom, with 1 Se at 1.48 Å. The Ni and the H are 4.52 Å apart.", "largest_moments_μB": ["Ni 0.99", "Se 0.16", "Se -0.06", "Se -0.06", "Se -0.06", "Se -0.06"], "Bader_charges_e": ["Ni +0.59", "H -0.06"], "one_electron_levels_in_the_gap_eV": {"HSE06": ["0.03: up, filled, 88% on Se, 7% on Pt, 5% on Ni", "1.50: up, empty, 69% on Se, 18% on Ni, 12% on Pt", "1.93: down, empty, 51% on Se, 29% on Pt, 18% on Ni"], "r²SCAN+rVV10 with spin–orbit coupling": ["0.12: filled", "1.04: empty", "1.15: empty"]}, "nearest_atoms": ["Ni 1.57 -0.90 0.09", "H -1.57 0.90 -2.62", "Se -0.62 0.36 -1.62", "Se 1.37 1.23 1.17", "Se -0.38 -1.80 1.17", "Se 1.48 -2.88 -1.25", "Se 3.24 0.16 -1.25", "Se 3.36 -1.94 1.44", "Se -4.17 0.25 -1.38", "Se -2.31 3.49 -1.38", "Pt -2.28 -0.79 -0.15", "Pt -0.45 2.37 -0.15", "Pt 3.28 -4.01 0.05", "Pt 5.11 -0.84 0.05", "Pt 3.25 2.35 -0.04", "Pt -0.41 -3.99 -0.04"], "next_states_found": [{"higher_by_eV": {"HSE06": 0.08}, "net_spin_μB": 1, "structure": "One Ni lies 0.14 Å along the normal and 0.16 Å sideways from a site of Pt, with 5 Se at 2.40 (×4) and 2.48 Å. From it, that site's other neighbours are 1 Se at 3.31 Å. One H lies 1.61 Å along the normal and 1.09 Å sideways from a site of Pt, with 1 Se at 1.49 Å. The sheet bends by 0.2 Å across the cell. The Ni and the H are 2.19 Å apart."}]}, {"charge": -1, "method": "HSE06", "net_spin_μB": 2, "structure": "One Ni lies 0.12 Å along the normal and 0.19 Å sideways from a site of Pt, with 5 Se at 2.45 and 2.52 (×4) Å. From it, that site's other neighbours are 1 Se at 2.94 Å. One H lies 1.22 Å beyond the sheet's outer plane of atoms, leaning from its nearest atom, with 1 Se at 1.48 Å. The Ni and the H are 4.39 Å apart.", "largest_moments_μB": ["Ni 1.49", "Se 0.09", "Se 0.07", "Se 0.07", "Se 0.06", "Se 0.06"], "Bader_charges_e": ["Ni +0.72", "H -0.08"], "one_electron_levels_in_the_gap_eV": {"HSE06": ["0.08: up, filled, 88% on Se, 8% on Pt", "0.15: up, filled, 84% on Se, 12% on Pt", "0.22: up, filled, 81% on Se, 12% on Pt, 7% on Ni", "0.67: up, filled, 80% on Se, 11% on Ni, 9% on Pt", "0.17: down, filled, 85% on Se, 10% on Pt", "0.21: down, filled, 82% on Se, 13% on Pt"], "r²SCAN+rVV10 with spin–orbit coupling": ["0.13: filled", "0.21: filled", "0.25: filled", "0.84: filled"]}, "charge_correction_eV": 0.73, "nearest_atoms": ["Ni 1.50 0.87 -0.10", "H -1.50 -0.87 2.59", "Se -0.64 -0.37 1.48", "Se 3.29 1.90 -1.41", "Se 1.29 -1.39 -1.24", "Se -0.55 1.81 -1.24", "Se 1.38 2.95 1.31", "Se 3.24 -0.28 1.32", "Se -2.40 -3.53 1.37", "Se -4.26 -0.32 1.37", "Pt -0.54 -2.44 0.10", "Pt -2.38 0.75 0.10", "Pt 5.04 0.78 -0.04", "Pt 3.20 3.97 -0.04", "Pt -0.50 3.95 0.03", "Pt 3.17 -2.41 0.03"], "next_states_found": [{"higher_by_eV": {"HSE06": 0.07}, "net_spin_μB": 2, "structure": "One Ni lies 0.20 Å along the normal and 0.17 Å sideways from a site of Pt, with 5 Se at 2.45, 2.51 (×2) and 2.55 (×2) Å. From it, that site's other neighbours are 1 Se at 3.24 Å. One H lies 1.50 Å along the normal and 1.01 Å sideways from a site of Pt, with 1 Se at 1.49 Å. The Ni and the H are 2.10 Å apart."}, {"higher_by_eV": {"HSE06": 0.42}, "net_spin_μB": 0, "structure": "One Ni lies 0.12 Å along the normal and 0.10 Å sideways from a site of Pt, with 5 Se at 2.35 (×4) and 2.72 Å. From it, that site's other neighbours are 1 Se at 3.01 Å. One H lies 1.14 Å beyond the sheet's outer plane of atoms, leaning from its nearest atom, with 1 Se at 1.49 Å. The sheet bends by 0.2 Å across the cell. The Ni and the H are 4.51 Å apart."}]}], "lowest_neutral_shapes_of_the_search": [{"method": "r²SCAN+rVV10, roughly, in the small cell", "above_the_lowest_eV": 0.0, "net_spin_μB": 1, "structure": "One Ni lies 0.12 Å along the normal and 0.15 Å sideways from a site of Pt, with 5 Se at 2.38 (×4) and 2.45 Å. From it, that site's other neighbours are 1 Se at 3.00 Å. One H lies 1.21 Å beyond the sheet's outer plane of atoms, leaning from its nearest atom, with 1 Se at 1.49 Å. The Ni and the H are 4.48 Å apart."}, {"method": "r²SCAN+rVV10, roughly, in the small cell", "above_the_lowest_eV": 0.05, "net_spin_μB": 1, "structure": "One Ni lies 0.11 Å along the normal and 0.15 Å sideways from a site of Pt, with 5 Se at 2.38 (×4) and 2.46 Å. From it, that site's other neighbours are 1 Se at 3.21 Å. One H lies 1.45 Å along the normal and 1.03 Å sideways from a site of Pt, with 1 Se at 1.51 Å. The Ni and the H are 1.98 Å apart."}, {"method": "r²SCAN+rVV10, roughly, in the small cell", "above_the_lowest_eV": 0.67, "net_spin_μB": 1, "structure": "One Ni lies 0.06 Å along the normal and 0.07 Å sideways from a site of Pt, with 6 Se at 2.38, 2.41 (×4) and 2.44 Å. One H lies 1.15 Å beyond the sheet's outer plane of atoms, leaning from its nearest atom, with 1 Se at 1.50 Å. Of the host's atoms, these have drawn apart: Pt–Se from 2.51 to 2.97 Å. The Ni and the H are 3.04 Å apart."}], "run_times": ["r²SCAN+rVV10 single point in our DFT code (36 atoms): 16 s on 4 vCPUs (AMD EPYC).", "r²SCAN+rVV10 rough relaxations of the search, up to eight in turn, in our DFT code, 20 runs (37 atoms): 40 to 1,272 s each on 4 vCPUs (AMD EPYC 9755).", "relaxations with a learned potential, and not DFT (37 atoms): 3 s on one shared H100.", "r²SCAN+rVV10 single point in our DFT code, 5 runs (75 to 76 atoms): 33 to 157 s each on 16 vCPUs (AMD EPYC, AMD EPYC 9755, Intel Xeon 6975P-C).", "r²SCAN+rVV10 relaxation in our DFT code, 14 runs (76 atoms): 112 to 389 s each on 16 vCPUs (AMD EPYC 9755, Intel Xeon 6975P-C).", "HSE06 single point in our DFT code (75 atoms): 195 s on 16 vCPUs (AMD EPYC).", "HSE06 relaxation in our DFT code, 13 runs (76 atoms): 13 to 41 s each on one H100.", "HSE06 search for a lower electronic state in our DFT code, 6 runs (76 atoms): 51 to 74 s each on one H100.", "r²SCAN+rVV10 search for a lower electronic state in our DFT code, 7 runs (76 atoms): 345 to 735 s each on 16 vCPUs (AMD EPYC 9755).", "screened hybrid single point in our DFT code (75 atoms): 23 s on one H200.", "screened hybrid single point with a search for a lower electronic state in our DFT code, 3 runs (76 atoms): 96 to 115 s each on one H100.", "rev-vdW-DF2 single point in our DFT code (75 atoms): 33 s on 16 vCPUs (AMD EPYC).", "rev-vdW-DF2 relaxation with a search for a lower electronic state in our DFT code, 3 runs (76 atoms): 119 to 351 s each on 16 vCPUs (AMD EPYC 9755, Intel Xeon 6975P-C).", "r²SCAN+rVV10 spin–orbit single point in our DFT code (75 atoms): 12 s on one H100.", "r²SCAN+rVV10 spin–orbit single point with a search for a lower electronic state in our DFT code, 3 runs (76 atoms): 22 to 42 s each on one H100."]}